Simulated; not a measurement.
{"formula": "Cu2TiSe3", "space_group": "C2/m", "property": "point defect", "of": {"defect": "Ce on Cu's site", "site": ["Cu", "4i", 0.0418, 0, 0.1635]}, "method": {"name": "r²SCAN supercell at one k-point, searched from several starting structures in PBEsol, corrected for its size, and set against HSE06's band edges", "program": "VASP 6.6.1, with our DFT code for the band edges and the permittivity, and pydefect 0.10.1 for the correction", "known_error": "Levels of a 4f shell weren't checked against measurement, but in r²SCAN Eu's lay 1.1 and 2.9 eV nearer the valence band, in two crystals, than an empirical model of spectra puts them; formation energies were 0.5 eV off for Schottky and Frenkel pairs, nearly all in halides, and a like calculation of neutral oxygen vacancies was 0.8 eV off."}, "notes": ["Where Ce has a partly filled d or f shell, its levels are less sure, since r²SCAN misplaces such a shell. Spin–orbit coupling is left out, though it is strong in the f shell of Ce.", "Only the nearest neighbours are listed, so longer bonds may be left out.", "The remaining notes are on the crystal's structure and ground state.", "r²SCAN puts Cu's and Ag's filled d levels too high, so such a compound's gap is typically 0.6 to 1.1 eV too narrow, and can close."], "caution": "Some of these results are doubtful; see the notes after them.", "values": {"host_band_gap_eV": 0.84, "stable_charges": [2, 1], "further_charges_may_be_stable": true, "transition_levels": [{"charges": "+2/+1", "above_valence_band_eV": null, "below_conduction_band_eV": null}], "formation_energy_with_fermi_level_at_valence_band_top_eV": {"+3": 0.91, "+2": 0.83, "+1": null}, "formation_energy_with_fermi_level_in_mid_gap_eV": 1.67, "growth_for_these_energies": {"favours_the_defect": "most", "chemical_potentials_from_elements_at_0_K_eV": {"Ce": -4.54, "Cu": 0.0}, "in_equilibrium_with": ["elemental Cu", "solid TiSe₂ from the Materials Project", "solid CeCuSe₂ from the Materials Project"]}, "unpaired_electrons": {"+2": 1}}, "structure": {"cell": {"a": 18.724, "b": 3.758, "c": 6.691, "beta": 95.09}, "sites": [["Cu", "4i", 0.0418, 0, 0.1635], ["Cu", "4i", 0.2898, 0, 0.5626], ["Ti", "4i", 0.3532, 0, 0.9427], ["Se", "4i", 0.0901, 0, 0.8431], ["Se", "4i", 0.2448, 0, 0.2107], ["Se", "4i", 0.4172, 0, 0.6409]], "relaxed_in": "r²SCAN", "starting_structure": "a calculated one, made by putting other elements into a structure from the Materials Project or the Crystallography Open Database and relaxing it with the learned potential PET-OMat"}, "ground_state": {"method": "r²SCAN", "program": "our DFT code", "energy_above_hull_meV_per_atom": 0, "magnetic_order": "none"}, "notes_on_the_results": {"notes": ["Charges from +3 to +1 were calculated, in a supercell of 48 atoms whose images lie 10.1 Å apart. There, at one mean-value k-point, away from Γ, VASP relaxed eleven defect structures with PBEsol, and then, with r²SCAN, the best at each charge that the defect held. A relaxation stops, often at its first step in the second functional, once it is predicted to gain under 4 meV more in the first or 8 meV in the second, and that gain is counted. One that runs out of steps may have up to 50 meV left. The size correction (after Kumagai and Oba) uses a static permittivity of 12 to 31 by axis, from our DFT code's perturbation theory with r²SCAN. That functional gives this crystal a direct gap of only 0.47 eV, so the permittivity is a rough one, from a coarse k-mesh that avoids the points of high symmetry. Of two sites it is on the one that is lowest at a charge of +3, by 0.19 eV in PBEsol. Its other charges were started only there, and on another site its levels may differ.", "Aligned by the mean electrostatic potential, HSE06's valence-band top lies 0.35 eV below r²SCAN's, and its conduction-band bottom 0.16 eV above r²SCAN's, whose gap is 0.33 eV with the supercell's settings. Unless it is said below, a deep level stays put while those edges move, so its depth changes by that edge's shift.", "The level (+2/+1) isn't given: a further electron may well be held like the one before it, but this method can't show how deeply. It isn't known whether the defect can turn negative.", "At a charge of +2, with one unpaired electron and 85% of the atoms' spin on one Ce, it has 7 Se at 2.76 to 3.28 Å and 1 Cu at 3.27 Å, where Cu had 4 Se at 2.38 to 2.47 Å, 1 Cu at 2.58 Å and 2 Ti at 2.85 Å (of which 1 Cu is now 3.66 Å away and 2 Ti are now 3.96 Å away), and lies 1.7 Å off the site, and one Se atom has moved 0.8 Å towards the defect's site.", "Whether a charge more negative than +1 is stable isn't known, since that turns on an energy that this method can't give.", "These numbers aren't settled, and are only for information. With the Fermi level at the valence-band top, the formation energy came out at 1.42 eV or less at a charge of +1 and 2.16 eV or less at 0. A bound isn't a run's energy, but that of the next charge with a weakly bound carrier added.", "The supercell's shape and volume were held, and the strain around this Ce reaches its images, so the formation energies may be too high or too low."]}, "run_times": {"this_property": ["Our DFT code, r²SCAN single point (12 atoms, 36 k-points): 9 s on 4 vCPUs (Intel Xeon).", "Our DFT code, HSE06 single point with band energies (12 atoms, 80 k-points, bands at 4 k-points): 4.3 min on 16 vCPUs (AMD EPYC).", "Our DFT code, HSE06 single point (12 atoms, 80 k-points): 3.1 min on 16 vCPUs (AMD EPYC).", "Our DFT code, r²SCAN single point with band energies (12 atoms, 135 k-points, bands at 4 k-points): 23 s on 4 vCPUs (Intel Xeon).", "Our DFT code, r²SCAN DFPT permittivity and Born charges with their ground state (12 atoms, 36 k-points): 3.6 min on 16 vCPUs (AMD EPYC).", "Our DFT code, r²SCAN DFPT Γ-point phonons with their ground state (12 atoms, 36 k-points): 16 min on 16 vCPUs (AMD EPYC).", "pydefect, finite-size charge corrections, 13 runs: 2 to 3 s each on 4 vCPUs (AMD EPYC), summing to 32 s.", "Its runs, timed or not, include those on the perfect crystal, and any on an element, but not those behind its hull of competing phases."]}}